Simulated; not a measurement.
{"material": "amorphous SiO₂/largely crystalline HfO₂ with an oxide layer of 50% Ga and 50% Yb", "family": "dipole layers between amorphous silica and largely crystalline hafnia", "design": {"dopant": "Ga", "codopant": "Yb", "share": 50}, "added_cations_1e14_per_cm2": {"Ga": 3.63, "Yb": 3.63}, "method": "Learned potentials made this structure. NEP89 quenched the two films, and PET-MAD relaxed them, and then, with every mass set to 25 u, melted the middle of the stack at 5000 K, held it at 3200 K for 4.5 ps, cooled it to 1400 K in 9 ps and then to 100 K, and relaxed it. r²SCAN in VASP at 420 eV (PAW, Γ point, dipole correction) then relaxed it for up to 12 steps, towards 0.12 eV/Å. Atoms tagged 0 stayed where the potentials put them, and those tagged 2 moved as one body. A threshold shift is the vacuum step of a blank, which is the same stack with a layer of HfO₂, less this stack's. The learned potential is poor for open 4f shells, so it melted Lu in place of Yb, and only the DFT relaxation tells the two apart. There Yb is trivalent, with its 4f electrons held in the core, so their levels are left out of the gap. Our DFT code has no PAW file of Eu, Gd or Yb with 4f in the core, so VASP calculated these cells. The undoped ones are our DFT code's.", "check_against_measurements": "This method missed its check: for six elements, differences between mean shifts were 0.32 V off, where 0.25 was allowed and predicting no change gives 0.44. That supports a large change's direction, and not its size. The other quantities are unchecked. No measured shift was compared for Ga. No measured shift was compared for Yb.", "limits": "There is no silicon channel, gate metal or fixed charge, and the layer was put at the interface by hand. The potentials have no explicit long-range electrostatics. PET-MAD's energies favour large dipoles more than r²SCAN's do, so it probably exaggerates differences between layers. The slab's free faces can set its gap. The melt's height is fixed by an assumed volume for each oxide, which the added thickness mostly repeats.", "note": "This is one small glass. Its step scatters from glass to glass by 0.6 to 1.2 V, depending on the layer, so only the mean of many is a prediction. A state's shares are of its weight inside VASP's PAW spheres, and another division would give other shares.", "zero_of_the_shifts": "The blank only adds HfO₂ to HfO₂, which should shift nothing, yet its vacuum step lies 0.26 ± 0.05 V from that of the stack with no layer, for an unknown cause. So the zero of these shifts is unsure by about that much, and those from the blank were mostly more negative than the measured ones.", "threshold_shift_of_all_cells_V": {"mean": 0.029, "standard_error": 0.077, "cells": 128, "mean_from_the_stack_with_no_layer": 0.294}, "r2SCAN": {"vacuum_step_hafnia_less_silica_eV": -0.779, "slab_gap_eV": 3.955, "highest_filled_state_shares": {"Si": 0.0, "O": 0.92, "Hf": 0.08, "Ga": 0.0, "Yb": 0.0}, "lowest_empty_state_shares": {"Si": 0.07, "O": 0.42, "Hf": 0.08, "Ga": 0.37, "Yb": 0.06}, "threshold_shift_V": -0.594, "largest_force_left_eV_per_angstrom": 0.418, "dopants": {"Ga": {"effective_coordination_number": 4.22, "oxygen_bond_angstrom": 1.888, "share_of_its_oxygens_on_Si": 0.43, "share_of_its_oxygens_on_Hf": 0.5}, "Yb": {"effective_coordination_number": 5.63, "oxygen_bond_angstrom": 2.203, "share_of_its_oxygens_on_Si": 0.35, "share_of_its_oxygens_on_Hf": 0.7}}, "Si_O_Si_bridges": 41, "oxygens_on_one_Si": 14, "O_O_bonds": 0}, "structure_from_the_learned_potentials": {"cell_angstrom": [10.5, 10.5, 29.0], "elements": "Si Si Si O Si O Si O O O O Si Si Si Si O O Si O Si Si O O Si O Si O O Si O O Si O Si O Si Si O Si Si Si O O O O O O O O Si O O O O Si O O O O O O O O O O O O O O O O O O Hf Hf O O O O O O O O O Hf O O O O O O O O Hf O O O Hf O Hf O O Hf O Hf Hf Hf O O O Hf O O Hf Hf O O Hf O O Hf Hf O O O Hf Hf O O Hf Hf O Hf O O O O Hf Hf O O Hf O O O O O Ga Ga O Yb O O O O O Yb Ga O O Yb Ga Yb O", "tags": "10111100011101110101110110100110100001000111000001010100100100000101011121111211211122212221211122121122112222222211222211212111121121211212122111111111111111111111", "positions_angstrom": [[2.959, 6.182, 11.483], [4.583, 10.281, 6.298], [5.792, 5.838, 11.247], [8.28, 3.742, 10.272], [8.106, 6.966, 16.501], [5.474, 4.256, 11.005], [7.96, 3.932, 8.684], [3.571, 0.845, 5.54], [2.392, 4.998, 7.802], [2.716, 9.84, 11.764], [5.966, 6.71, 9.912], [8.719, 6.534, 12.304], [2.43, 1.911, 6.057], [1.45, 8.805, 11.789], [5.199, 2.674, 10.697], [2.709, 0.946, 9.932], [4.439, 0.126, 7.901], [2.764, 0.96, 11.544], [9.932, 1.533, 7.556], [7.246, 3.485, 16.128], [8.182, 2.232, 10.967], [2.374, 4.751, 11.765], [4.771, 2.489, 9.079], [9.984, 8.831, 14.193], [4.514, 6.363, 12.115], [3.667, 1.329, 8.702], [3.144, 6.48, 9.89], [2.744, 3.464, 5.629], [8.448, 7.494, 6.855], [9.066, 7.773, 13.327], [0.602, 9.357, 13.075], [3.612, 7.319, 6.585], [1.792, 9.898, 17.955], [7.721, 10.218, 6.116], [0.664, 5.128, 5.936], [2.115, 6.365, 8.634], [6.062, 6.389, 8.324], [6.578, 1.902, 11.041], [2.249, 4.91, 6.177], [8.604, 1.15, 8.41], [9.87, 1.815, 5.952], [4.064, 2.002, 11.732], [6.369, 10.195, 14.785], [9.007, 7.002, 10.751], [9.361, 3.34, 5.615], [0.924, 1.578, 5.488], [7.606, 2.42, 8.225], [9.434, 7.773, 8.133], [8.337, 8.736, 5.814], [10.097, 7.512, 9.636], [4.711, 6.505, 7.463], [0.489, 8.684, 10.435], [7.852, 10.403, 7.729], [7.788, 5.927, 15.374], [9.651, 4.77, 6.359], [9.295, 4.494, 7.931], [0.649, 6.338, 9.292], [6.132, 10.405, 5.771], [3.072, 6.178, 5.529], [9.52, 5.234, 12.756], [4.128, 8.732, 5.999], [7.008, 7.414, 7.549], [8.808, 6.131, 6.024], [6.715, 4.896, 8.313], [2.352, 7.602, 7.595], [5.766, 4.256, 16.121], [8.712, 0.802, 5.373], [9.483, 6.739, 17.508], [2.51, 1.845, 7.684], [8.865, 1.078, 10.005], [7.047, 6.116, 12.312], [0.242, 8.411, 15.562], [8.646, 1.569, 23.554], [3.15, 6.616, 19.493], [5.642, 1.402, 18.029], [2.038, 7.349, 12.137], [6.837, 10.208, 17.797], [8.615, 3.32, 21.599], [9.813, 8.585, 19.696], [7.268, 1.804, 19.255], [0.961, 8.555, 23.627], [4.544, 1.409, 19.88], [4.421, 6.69, 18.022], [9.897, 5.194, 19.799], [4.77, 5.057, 22.083], [8.649, 8.561, 23.563], [8.613, 10.308, 21.607], [7.795, 4.078, 17.544], [5.89, 3.31, 21.787], [3.4, 1.562, 23.566], [8.618, 6.819, 21.598], [1.664, 4.458, 16.431], [0.645, 6.814, 21.798], [3.104, 3.106, 19.522], [2.459, 2.299, 17.592], [1.975, 1.561, 20.033], [3.401, 8.552, 23.554], [7.359, 6.81, 23.18], [9.344, 10.381, 14.387], [10.025, 5.065, 22.085], [4.672, 1.634, 16.248], [8.175, 8.471, 15.979], [7.354, 3.315, 23.18], [3.366, 6.791, 21.605], [8.376, 6.88, 19.538], [8.391, 10.416, 19.422], [10.026, 8.56, 22.096], [3.36, 10.314, 21.609], [3.361, 3.302, 21.6], [3.399, 5.048, 23.56], [10.026, 1.563, 22.092], [0.959, 1.563, 23.622], [0.956, 5.063, 23.618], [7.357, 10.312, 23.188], [2.987, 10.468, 19.561], [7.06, 6.922, 17.787], [0.638, 3.313, 21.801], [2.11, 10.308, 23.197], [6.21, 8.558, 23.611], [0.639, 10.31, 21.814], [0.238, 8.724, 17.608], [2.878, 0.531, 16.298], [6.204, 5.061, 23.609], [1.601, 1.58, 12.525], [8.646, 5.069, 23.55], [8.69, 3.315, 19.371], [3.758, 3.474, 16.161], [9.373, 10.243, 17.652], [9.621, 1.532, 19.998], [2.109, 6.805, 23.19], [0.564, 5.271, 18.01], [1.471, 7.141, 18.353], [4.769, 1.562, 22.089], [7.202, 8.574, 19.784], [6.207, 1.568, 23.612], [3.857, 4.55, 14.431], [4.053, 8.545, 19.926], [4.777, 8.556, 22.087], [7.88, 10.46, 15.962], [5.885, 10.312, 21.803], [2.035, 4.812, 19.282], [2.11, 3.309, 23.188], [5.891, 6.807, 21.789], [7.391, 5.113, 19.818], [5.279, 7.412, 15.195], [7.642, 3.559, 14.564], [2.706, 2.218, 14.981], [0.37, 1.086, 14.006], [0.85, 2.68, 16.538], [4.677, 3.32, 18.163], [5.88, 5.088, 18.364], [0.812, 0.9, 15.839], [3.347, 9.719, 14.947], [4.259, 10.311, 17.905], [8.951, 2.244, 12.358], [7.258, 1.886, 16.48], [2.164, 3.627, 13.478], [9.121, 3.647, 13.534], [10.22, 3.354, 17.874], [0.136, 2.972, 14.387], [5.575, 8.511, 18.337], [4.991, 9.088, 14.8], [5.799, 5.642, 14.401], [4.439, 5.049, 20.039]]}, "structure_after_r2SCAN": {"cell_angstrom": [10.5, 10.5, 29.0], "elements": "Si Si Si O Si O Si O O O O Si Si Si Si O O Si O Si Si O O Si O Si O O Si O O Si O Si O Si Si O Si Si Si O O O O O O O O Si O O O O Si O O O O O O O O O O O O O O O O O O Hf Hf O O O O O O O O O Hf O O O O O O O O Hf O O O Hf O Hf O O Hf O Hf Hf Hf O O O Hf O O Hf Hf O O Hf O O Hf Hf O O O Hf Hf O O Hf Hf O Hf O O O O Hf Hf O O Hf O O O O O Ga Ga O Yb O O O O O Yb Ga O O Yb Ga Yb O", "tags": "10111100011101110101110110100110100001000111000001010100100100000101011121111211211122212221211122121122112222222211222211212111121121211212122111111111111111111111", "positions_angstrom": [[2.868, 6.23, 11.477], [4.583, 10.281, 6.298], [5.714, 5.826, 11.203], [8.271, 3.69, 10.275], [7.766, 6.796, 16.124], [5.384, 4.263, 10.968], [7.96, 3.932, 8.684], [3.571, 0.845, 5.54], [2.392, 4.998, 7.802], [2.578, 9.978, 11.744], [5.886, 6.727, 9.89], [8.616, 6.473, 12.177], [2.43, 1.911, 6.057], [1.384, 8.888, 11.72], [5.125, 2.671, 10.712], [2.664, 0.993, 9.893], [4.439, 0.126, 7.901], [2.598, 1.103, 11.501], [9.932, 1.533, 7.556], [6.8, 3.273, 15.744], [8.121, 2.169, 10.941], [2.222, 4.825, 11.728], [4.771, 2.489, 9.079], [9.775, 8.848, 13.963], [4.446, 6.361, 12.12], [3.667, 1.329, 8.702], [3.129, 6.523, 9.895], [2.744, 3.464, 5.629], [8.448, 7.494, 6.855], [8.946, 7.726, 13.126], [0.392, 9.442, 12.889], [3.612, 7.319, 6.585], [1.402, 9.753, 17.541], [7.721, 10.218, 6.116], [0.664, 5.128, 5.936], [2.115, 6.365, 8.634], [6.062, 6.389, 8.324], [6.52, 1.915, 11.06], [2.249, 4.91, 6.177], [8.604, 1.15, 8.41], [9.87, 1.815, 5.952], [3.973, 2.032, 11.709], [6.129, 10.072, 14.219], [8.967, 6.911, 10.639], [9.361, 3.34, 5.615], [0.924, 1.578, 5.488], [7.606, 2.42, 8.225], [9.434, 7.773, 8.133], [8.337, 8.736, 5.814], [10.088, 7.478, 9.602], [4.711, 6.505, 7.463], [0.462, 8.671, 10.355], [7.852, 10.403, 7.729], [7.42, 5.803, 14.953], [9.651, 4.77, 6.359], [9.295, 4.494, 7.931], [0.645, 6.306, 9.269], [6.132, 10.405, 5.771], [3.072, 6.178, 5.529], [9.452, 5.171, 12.649], [4.128, 8.732, 5.999], [7.008, 7.414, 7.549], [8.808, 6.131, 6.024], [6.715, 4.896, 8.313], [2.352, 7.602, 7.595], [5.365, 4.114, 15.762], [8.712, 0.802, 5.373], [9.122, 6.554, 17.116], [2.51, 1.845, 7.684], [8.815, 1.019, 10.001], [6.984, 6.076, 12.195], [-0.024, 8.345, 15.315], [8.22, 1.334, 23.114], [2.777, 6.384, 19.074], [5.228, 1.179, 17.592], [2.019, 7.456, 12.127], [6.409, 10.0, 17.338], [8.19, 3.085, 21.16], [9.413, 8.357, 19.315], [6.861, 1.581, 18.809], [0.535, 8.32, 23.188], [4.142, 1.167, 19.447], [4.016, 6.364, 17.582], [9.508, 4.982, 19.404], [4.344, 4.822, 21.644], [8.223, 8.327, 23.124], [8.187, 10.074, 21.168], [7.397, 3.84, 17.144], [5.464, 3.076, 21.348], [2.974, 1.327, 23.126], [8.193, 6.585, 21.159], [1.2, 4.38, 16.013], [0.22, 6.579, 21.359], [2.688, 2.862, 19.113], [2.051, 2.202, 17.157], [1.592, 1.301, 19.56], [2.976, 8.318, 23.114], [6.934, 6.576, 22.741], [8.996, 10.314, 14.095], [9.6, 4.831, 21.646], [4.256, 1.505, 15.832], [7.828, 8.316, 15.653], [6.928, 3.08, 22.74], [2.941, 6.556, 21.166], [7.962, 6.678, 19.13], [7.937, 10.212, 19.0], [9.6, 8.326, 21.657], [2.934, 10.079, 21.17], [2.935, 3.067, 21.161], [2.974, 4.814, 23.12], [9.6, 1.328, 21.653], [0.533, 1.329, 23.183], [0.53, 4.828, 23.178], [6.931, 10.078, 22.748], [2.639, 10.219, 19.125], [6.684, 6.639, 17.367], [0.212, 3.078, 21.362], [1.685, 10.074, 22.758], [5.784, 8.324, 23.172], [0.213, 10.076, 21.374], [-0.134, 8.568, 17.326], [2.461, 0.446, 15.864], [5.779, 4.827, 23.17], [1.294, 1.744, 12.248], [8.22, 4.835, 23.111], [8.291, 3.09, 18.965], [3.358, 3.377, 15.86], [8.981, 10.075, 17.285], [9.189, 1.306, 19.581], [1.683, 6.57, 22.751], [0.169, 5.108, 17.656], [1.083, 6.963, 18.029], [4.343, 1.328, 21.65], [6.79, 8.346, 19.265], [5.781, 1.333, 23.173], [3.35, 4.808, 14.383], [3.684, 8.302, 19.434], [4.352, 8.322, 21.648], [7.508, 10.283, 15.579], [5.459, 10.077, 21.364], [1.67, 4.592, 18.842], [1.684, 3.074, 22.749], [5.466, 6.572, 21.35], [7.022, 4.896, 19.432], [4.951, 7.602, 15.306], [7.19, 3.386, 14.185], [2.369, 2.298, 14.56], [-0.061, 1.158, 13.553], [0.399, 2.54, 16.175], [4.294, 3.091, 17.796], [5.505, 4.842, 18.016], [0.5, 0.801, 15.367], [2.963, 9.671, 14.501], [3.844, 10.121, 17.417], [8.921, 2.138, 12.333], [6.808, 1.675, 16.064], [1.581, 3.972, 13.519], [8.762, 3.688, 13.44], [9.827, 3.19, 17.535], [-0.308, 2.958, 14.342], [5.147, 8.238, 17.694], [4.643, 9.157, 14.446], [5.27, 5.801, 14.346], [4.046, 4.825, 19.636]]}, "run_times": ["melt and quench of 2 cells with the learned potential PET-MAD, 64 runs (164 atoms): 2,583 to 5,877 s each on 4 vCPUs (AMD EPYC, Intel Xeon).", "r²SCAN relaxation in VASP, 128 runs (164 atoms): 961 to 6,635 s each on 16 vCPUs (AMD EPYC, Intel Xeon).", "HSE06 single point in VASP, 4 runs (164 atoms): 1,147 to 1,885 s each on 16 vCPUs (AMD EPYC, Intel Xeon)."]}